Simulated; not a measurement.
{"formula": "AgSeS2O8", "space_group": "C2/m", "property": "altermagnetism and spin splitting", "method": {"name": "r²SCAN+rVV10", "program": "dft", "known_error": "Its classing of a given order agreed with a second analysis for all 137 antiferromagnets in our tests, so it is as sure as the calculated order and structure."}, "notes": ["These values belong to the calculated collinear order, which may well not be the real one, and another order would have others.", "In the calculated order, spins are opposed in half of the Se–Se pairs at 5.07 Å and in all at 5.10 Å. The real crystal's pattern can be another.", "The remaining notes are on the crystal's structure and ground state.", "Where the moments lie on non-metals, the gap in r²SCAN+rVV10 can be far narrower than a hybrid functional's.", "r²SCAN+rVV10 can choose the wrong magnetic order, or give one to a crystal that really has none."], "caution": "The crystal's structure or ground state is in some doubt; see the notes after the results.", "structure": {"cell": {"a": 8.766, "b": 5.104, "c": 7.324, "beta": 100.25}, "sites": [["Ag", "2a", 0, 0, 0], ["Se", "2c", 0, 0, 0.5], ["S", "4i", 0.3748, 0, 0.263], ["O", "4i", 0.2907, 0, 0.0751], ["O", "4i", 0.2886, 0, 0.4125], ["O", "8j", 0.0148, 0.2608, 0.7162]], "relaxed_in": "r²SCAN+rVV10", "starting_structure": "a calculated one from the Alexandria database"}, "values": {"is_altermagnet": false, "largest_spin_moment_within_a_sphere_μB": 0.32}, "ground_state": {"method": "r²SCAN+rVV10", "program": "dft", "energy_above_hull_meV_per_atom": 111, "magnetic_order": "antiferromagnetic"}, "notes_on_the_results": {"notes": ["It isn't an altermagnet, since a translation takes one spin's atoms to the other's, which makes the two spins' bands the same at every k-point. None of the orders that were searched is one.", "The remaining notes are on the crystal's structure and ground state.", "The crystal's relaxation moved far from the starting structure.", "The crystal's strongest bonds, judged by their lengths, formed layers before its relaxation, and now form a three-dimensional network."]}}